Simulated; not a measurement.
{"formula": "Sr3LaP3", "space_group": "P2_13", "property": "Seebeck coefficient against doping and temperature", "of": {"carriers": "electrons"}, "method": {"name": "Boltzmann equation at a constant relaxation time, on r²SCAN's bands with spin–orbit coupling and without rVV10", "program": "The DFT code and BoltzTraP2 26.3.1", "known_error": "In our only tests with gaps over 1 eV in r²SCAN, on three oxides and TiCoSb, whose gaps reach 2.2 eV, it fell short of all 14 measured coefficients, typically by a third. Our checks add no k-points between the lines that a note describes, so a value can occasionally be off by several times what they show, above all where many bands cross near an edge, as in a supercell."}, "notes": ["Each mass is that of one parabolic band with as many electrons and the same conductivity or Seebeck coefficient.", "While one sign of carrier conducts, the coefficient depends on how the relaxation time changes with energy, and not on its length. The second set of values has scattering in proportion to the density of states, which in doped crystals missed measurements by more, nearly always falling short, and sometimes had the wrong sign.", "Doping only moves the Fermi level in the static crystal's bands, which is crude at 10²¹ per cm³. Phonon drag and polarons are left out, and whether the crystal can be so doped or so heated isn't calculated.", "The remaining notes are on the crystal's structure and ground state.", "The gap in r²SCAN+rVV10 is typically 20 to 30% too narrow, by our tests."], "caution": "Some of these results are doubtful; see the notes after them.", "values": {"net_doping_per_cm3": [1e+18, 1e+19, 1e+20, 1e+21], "seebeck_coefficient_microvolt_per_K": {"300 K": [-578, -381, -199, -92], "600 K": [-704, -507, -313, -146], "900 K": [-758, -562, -365, -177]}, "seebeck_coefficient_with_scattering_by_density_of_states_microvolt_per_K": {"300 K": [-496, -300, -116, -19], "600 K": [-612, -414, -222, -72], "900 K": [-673, -484, -288, -114]}, "conductivity_over_relaxation_time_1e18_per_ohm_m_s": {"300 K": [0.026, 0.26, 2.3, 14], "600 K": [0.016, 0.16, 1.5, 12], "900 K": [0.012, 0.12, 1.2, 10]}, "undoped_seebeck_coefficient_microvolt_per_K": {"900 K": 408}, "undoped_seebeck_coefficient_with_scattering_by_density_of_states_microvolt_per_K": {"900 K": 744}, "undoped_conductivity_over_relaxation_time_1e18_per_ohm_m_s": {"900 K": 0.00088}, "undoped_carriers_of_each_sign_per_cm3": {"900 K": 2e+16}, "fermi_level_above_the_conduction_band_bottom_eV": {"300 K": [-0.11, -0.05, 0.02, 0.12], "600 K": [-0.29, -0.18, -0.05, 0.09], "900 K": [-0.51, -0.33, -0.15, 0.05]}, "conductivity_mass_in_electron_masses": {"300 K": [1.1, 1.1, 1.2, 2.1], "600 K": [1.8, 1.8, 1.8, 2.3], "900 K": [2.4, 2.4, 2.4, 2.8]}, "seebeck_mass_in_electron_masses": {"300 K": [1.9, 1.9, 2.1, 3.3], "600 K": [2.6, 2.6, 2.6, 2.9], "900 K": [2.6, 2.6, 2.6, 2.6]}, "highest_power_factor_over_relaxation_time_1e10_W_per_m_K2_s": {"300 K": 12, "600 K": 26, "900 K": 32}, "doping_at_that_power_factor_per_cm3": {"300 K": 1e+21, "600 K": 9e+20, "900 K": 1e+21}, "seebeck_coefficient_at_that_power_factor_microvolt_per_K": {"300 K": -92, "600 K": -156, "900 K": -180}, "with_a_coefficient_of_at_least_100_microvolt_per_K": {"highest_power_factor_over_relaxation_time_1e10_W_per_m_K2_s": {"300 K": 11}, "doping_at_that_power_factor_per_cm3": {"300 K": 7e+20}, "seebeck_coefficient_at_that_power_factor_microvolt_per_K": {"300 K": -101}}, "gap_of_these_bands_eV": 1.5}, "structure": {"cell": {"a": 9.18}, "sites": [["Sr", "4a", 0.0658, 0.0658, 0.0658], ["Sr", "4a", 0.5692, 0.5692, 0.5692], ["Sr", "4a", 0.8138, 0.8138, 0.8138], ["La", "4a", 0.3126, 0.3126, 0.3126], ["P", "12b", 0.0079, 0.2505, 0.3783]], "relaxed_in": "r²SCAN+rVV10", "starting_structure": "a guess, made by putting other elements into another crystal's structure, and relaxing or resizing it with learned potentials"}, "ground_state": {"method": "r²SCAN+rVV10", "program": "dft", "energy_above_hull_meV_per_atom": 7, "magnetic_order": "none"}, "notes_on_the_results": {"notes": ["The bands have a gap of 1.50 eV, against a gap of 1.52 eV without spin–orbit coupling. r²SCAN puts empty f bands too low and filled ones too high, so these results would be unreliable if the narrow f bands of La lay near a band edge, which this calculation doesn't tell.", "Within 0.3 eV of their bottom, the conduction bands have minima at Γ (one valley, shared by 2 bands), at X (3 valleys, 0.10 eV higher) and at Γ (one valley, in one spin–orbit branch, 0.22 eV higher). Valleys with a barrier of under 15 meV between them count as one. Where the coupling parts the spins, a valley that is named for a point may lie beside it. Where two bands cross, the interpolation can make the crossing look like a valley.", "The sums count the calculated bands' states within 1.2 eV of the band edges, with BoltzTraP2's limit on the Fermi function's argument (fd._FD_XMAX) set to 60. For the second set, our script finds the mean squared velocity at each energy in bins of 0.005 meV, on up to eight randomly shifted k-meshes.", "BoltzTraP2 interpolated the bands from 120 k-points that symmetry leaves distinct, and misses further points near the edges by about 1 meV. The crystal's lattice planes lie up to 9.2 Å apart, so each k-point near a band edge was put on a line of 12 across the zone, at right angles to those planes. As a check, the sums were repeated with lines of half as many, with other random shifts. That changes the given tables of Seebeck coefficients and conductivities by 1% or less, with a coefficient's size taken as at least 86 μV/K and at most 500.", "The undoped values hang on the gap, and the coefficient above all on the assumption that electrons and holes have the same relaxation time. At 900 K they hold only for a perfect crystal, since a real one's defects can outnumber so few carriers. At 300 and 600 K so few carriers cross the gap that they aren't given.", "The highest power factor is sought among the dopings of 10¹⁷ to 10²¹ per cm³ that give the coefficient the carriers' own sign, and leave the Fermi level within 0.5 eV of the gap. At 300 K it is still rising at one of those limits. At 300 K its coefficient is under 100 μV/K in size, so the carriers' own conduction of heat would leave a poor thermoelectric.", "The remaining notes are on the crystal's structure and ground state.", "The crystal lies 7 meV per atom above another structure of this formula, one from our own calculations in space group R3c."]}, "run_times": {"this_property": ["r²SCAN single point, 2 runs (28 atoms): 17 s (3×3×3 k-mesh) and 32 s (54 k-points) on 4 vCPUs (AMD EPYC).", "r²SCAN single point with band energies (28 atoms, 3×3×3 k-mesh, bands at 31 k-points): 30 s on 16 vCPUs (AMD EPYC).", "r²SCAN single point with band energies (28 atoms, 3×3×3 k-mesh, bands at 3 k-points): 28 s on 4 vCPUs (AMD EPYC).", "r²SCAN+SOC single point with band energies, 3 runs (28 atoms, 3×3×3 k-mesh): from 53 s (bands at 8 k-points) to 2.4 min (bands at 37 k-points) on 16 vCPUs (Intel Xeon), summing to 4.2 min.", "r²SCAN+SOC single point with band energies (28 atoms, 3×3×3 k-mesh, bands at 94 k-points): 8.3 min on 16 vCPUs (Intel Xeon).", "BoltzTraP2, band interpolation and Boltzmann transport, 2 runs (28 atoms, 68 bands): 35 s (120 irreducible k-points) and 38 s (61 irreducible k-points) on 4 vCPUs (AMD EPYC).", "BoltzTraP2, band interpolation and search for valleys (28 atoms, 68 bands, 32 irreducible k-points): 5 s on 4 vCPUs (Intel Xeon).", "Together these used 3.7 vCPU-hours."]}}